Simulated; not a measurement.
{"formula": "Ta3As", "space_group": "C2/c", "property": "surface energy and work function", "of": {"face": "(1 0 0)", "termination": "Ta, with Ta at 0.26 Å and Ta at 0.38 Å beneath it as cut"}, "method": {"name": "r²SCAN on a slab", "program": "dft", "known_error": "In our r²SCAN tests, work functions were 0.2 eV too low on average and up to 0.7 (37 faces of 16 crystals), and five elements' mean surface energies within 21% of measurement; compounds' are untested."}, "notes": ["The surface stress is rough: in our test on one face of a metal, it went from 0.8 to 1.9 N/m with the mesh and the thickness.", "The cut breaks 37.6 Ta–Ta (2.92 to 3.44 Å) and 16.1 Ta–As (2.62 to 3.22 Å) bonds per nm², for the two new faces together.", "The slab is bare and stoichiometric. A learned potential (PET-OMat) chose its cut and starting positions, from which r²SCAN relaxed it. A reconstruction may have been missed, and no other thickness was tried.", "The values leave out spin–orbit coupling.", "The remaining notes are on the crystal's structure and ground state.", "A real form can lie above another if it is made at high pressure or temperature. DFT can also misrank two forms, as r²SCAN puts rutile above anatase, and hcp Co above bcc."], "structure": {"cell": {"a": 14.718, "b": 5.108, "c": 14.573, "beta": 90.67}, "sites": [["Ta", "8f", 0.0485, 0.251, 0.0062], ["Ta", "8f", 0.0663, -0.0018, 0.3292], ["Ta", "8f", 0.0743, 0.4897, 0.6776], ["Ta", "8f", 0.1588, 0.246, 0.5044], ["Ta", "8f", 0.2417, 0.2425, 0.2976], ["Ta", "8f", 0.2471, 0.2305, 0.9091], ["As", "8f", 0.1001, 0.4996, 0.8595], ["As", "8f", 0.1141, 0.0136, 0.1563]], "relaxed_in": "r²SCAN", "starting_structure": "a calculated one from the Materials Project", "slab": {"atoms": 64, "thickness_A": 14.7, "surface_cell": {"a": 5.11, "b": 14.57, "gamma": 90.0}}}, "values": {"surface_energy_J_per_m2": 1.92, "work_function_eV": 3.49, "tensile_surface_stress_averaged_over_directions_N_per_m": -0.2, "outer_atoms_move_out_from_slab_middle_A": {"Ta": -0.38}}, "ground_state": {"method": "r²SCAN", "program": "dft", "energy_above_hull_meV_per_atom": 11, "magnetic_order": "none"}, "notes_on_the_results": {"notes": ["The remaining notes are on the crystal's structure and ground state.", "The crystal lies 11 meV per atom above another structure of this formula, one from the Materials Project in space group P4_2/n."]}, "run_times": {"this_property": ["The learned potential PET-OMat, first guess at the structure, which DFT may not use (32 atoms): 8 s on 4 vCPUs (Intel Xeon).", "The learned potential PET-OMat, screening and relaxations of candidate slabs, 4 runs: from 9 s (at most 148 atoms) to 2.9 min (at most 112 atoms, 12 faces) on 16 vCPUs, summing to 5.3 min.", "r²SCAN relaxation in a fixed cell, 3 runs (cell with vacuum): from 2.0 min (32 atoms, 64 k-points, 8 steps) to 3.4 min (64 atoms, 24 k-points, 8 steps) on 16 vCPUs (AMD EPYC), summing to 8.3 min.", "r²SCAN single point, 6 runs: from 67 s (32 atoms, 121 k-points, cell with vacuum) to 2.4 min (64 atoms, 44 k-points, cell with vacuum) on 16 vCPUs, summing to 10 min.", "Together these used 6.4 vCPU-hours.", "These runs were for 3 cuts of its faces together."]}}